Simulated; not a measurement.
{"formula": "RbNiF3", "space_group": "Pm-3m", "property": "infrared spectrum", "method": {"name": "r²SCAN+U (U = 2.4 eV on Ni), from the harmonic vibrations at Γ and the Born charges, with those charges from Berry phases, and with the electronic permittivity in HSE06", "program": "dft", "known_error": "In our tests of r²SCAN on 200 measured infrared and Raman lines of 41 crystals, half of the frequencies were within 1.6% and nine in ten within 7%, soft ones worst, but no intensity was compared with a measurement; none of those tests was on a magnet."}, "notes": ["In our tests HSE06's electronic permittivity was 5% below the measured one in MnO, and 7 to 25% below PBEsol+U's in four oxides.", "By symmetry, the optical modes are 3T1u, seen in infrared spectra alone; and T2u, seen in neither.", "Only a few kinds of bond are examined in naming a mode's motion, so it may also stretch others.", "The lines are at their harmonic, transverse frequencies. Stability away from Γ wasn't calculated. Intensities are areas, averaged over directions and for a mole of the formula as it's written. A relative one has the largest as 100, and is null where symmetry forbids the line. Only the main shares of the kinetic energy are given.", "The remaining notes are on the crystal's structure and ground state.", "In our tests on five chlorides and bromides, the gap in r²SCAN with a U was up to 1.5 eV too narrow. We have tested no fluoride, whose gap may be several eV too narrow.", "r²SCAN+U can choose the wrong magnetic order, or give one to a crystal that really has none."], "caution": "Some of these results are doubtful; see the notes after them.", "values": {"infrared_active_lines": 3, "strongest_line_cm-1": 388, "its_intensity_km_per_mol": 498, "total_intensity_km_per_mol": 1011, "highest_polar_longitudinal_frequency_cm-1": 474, "lines": [{"frequency_cm-1": 132, "symmetry": "T1u", "relative_intensity": 10, "raman_active": false, "kinetic_energy": "Rb 56%, Ni 30%"}, {"frequency_cm-1": 215, "symmetry": "T2u", "relative_intensity": null, "raman_active": false, "kinetic_energy": "F 100%"}, {"frequency_cm-1": 250, "symmetry": "T1u", "relative_intensity": 93, "raman_active": false, "kinetic_energy": "F 72%, Ni 27%"}, {"frequency_cm-1": 388, "symmetry": "T1u", "relative_intensity": 100, "raman_active": false, "kinetic_energy": "F 86%", "motion": "stretches Ni–F"}]}, "structure": {"cell": {"a": 4.078}, "sites": [["Rb", "1a", 0, 0, 0], ["Ni", "1b", 0.5, 0.5, 0.5], ["F", "3c", 0, 0.5, 0.5]], "relaxed_in": "r²SCAN+U (U = 2.4 eV on Ni)", "starting_structure": "a calculated one from the Materials Cloud three-dimensional crystals database, as copied in the data set Massive Atomic Diversity"}, "ground_state": {"method": "r²SCAN+U", "program": "dft", "energy_above_hull_meV_per_atom": 0, "magnetic_order": "antiferromagnetic"}, "notes_on_the_results": {"notes": ["The second strongest line, at 250 cm⁻¹, is 93% as strong as the strongest, so a small error could make them change places.", "The Born charges, as means over directions and each element's atoms, are 1.27 for Rb, 2.24 for Ni and −1.17 for F. A line's dipole needn't follow from the mean Born charges, since their principal values run from −1.74 to −0.88 for F. A flat surface's strongest phonon polariton, at which the permittivity is −1, lies at 447 cm⁻¹."]}, "run_times": {"this_property": ["r²SCAN+U finite-difference Γ-point phonons with their ground state (10 atoms, 4×4×4 k-mesh, spin-polarised): 24 s on 16 vCPUs (AMD EPYC).", "r²SCAN+U single point with Berry-phase polarisation, 5 runs (10 atoms, 4×4×4 k-mesh, spin-polarised): 7 to 15 s each on 4 vCPUs (AMD EPYC), summing to 55 s.", "HSE06 single point (10 atoms, 16 k-points, spin-polarised): 11 s on 16 vCPUs (AMD EPYC).", "HSE06 DFPT permittivity and Born charges with their ground state (10 atoms, 16 k-points, further k-points of its own for the field's response, spin-polarised): 77 s on 16 vCPUs (Intel Xeon).", "Together these used 34 vCPU-minutes."]}}